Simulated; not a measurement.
{"formula": "Sc6IrAg5", "space_group": "Immm", "property": "optical response and colour of a metal", "method": {"name": "r²SCAN", "program": "dft", "known_error": "In our tests on 21 metals, its reflectance near 633 nm missed the measured one by 4 percentage points in the median, but by 19 to 28 in copper, TiN and AuAl₂, and in an earlier test by 38 in VN."}, "notes": ["The spectrum is that of independent particles, without local fields or spin–orbit coupling. The free electrons' damping isn't calculated, but taken as 0.1 eV. The transitions between bands are smeared by 0.1 eV, and their lifetimes, which would smooth peaks and dips, are left out.", "A reflectance is a flat surface's at normal incidence, and the colour is that of its mirror reflection in daylight. They and ε are means over polarisations. The film is free-standing and has that mean ε, and the sunlight is AM1.5G. The sphere is far smaller than the wavelength, and a value for a range is a mean over photon energy. The dip is the lowest clear local minimum from 390 to 750 nm, and its place is only rough.", "r²SCAN puts the filled d bands of Ag too high, so any transitions from them begin too low, in a true metal by some tenths of an eV.", "The lowest plasmon is taken as the first energy at which ε₁ rises through zero with an ε₂ under 2, or under 5 if that zero is sharp. The strongest peak of energy loss can lie far higher. Over 8 eV ε₁ often grazes zero, so the plasmon can be many eV wide, and another zero could have counted. Its energy hasn't been tested against measurement."], "structure": {"cell": {"a": 4.771, "b": 6.783, "c": 14.32}, "sites": [["Sc", "4g", 0, 0.2328, 0], ["Sc", "8l", 0, 0.2597, 0.3415], ["Ir", "2b", 0, 0.5, 0.5], ["Ag", "2c", 0.5, 0.5, 0], ["Ag", "4i", 0, 0, 0.1767], ["Ag", "4j", 0.5, 0, 0.334]], "relaxed_in": "r²SCAN", "starting_structure": "a guess, made by putting other elements into another crystal's structure, and relaxing or resizing it with learned potentials"}, "values": {"unscreened_plasma_energy_of_free_electrons_eV": 4.2, "least_unscreened_plasma_energy_over_polarisations_eV": 3.53, "polarisation_of_plasmon_and_onset": "along b", "lowest_plasmon_eV": 11.43, "interband_onset_eV": null, "reflectance_percent": {"450 nm": 33, "550 nm": 39, "633 nm": 48, "650 nm": 50}, "permittivity_at_633_nm": {"ε1": -2.9, "ε2": 8.5}, "dip_in_reflectance": {"wavelength_nm": 480, "reflectance_percent": 33}, "interband_ε2": {"0.5 eV": 65, "0.75 eV": 23, "1 eV": 14, "1.25 eV": 11, "1.5 eV": 9.8, "2 eV": 8.1, "3 eV": 8.6, "5 eV": 7.0}, "plasmonic_quality_−ε1/ε2_at_633_nm": 0.35, "colour_CIELAB": {"L*": 69, "a*": 7, "b*": 9, "C*": 11}, "sunlight_absorbed_by_an_opaque_piece_percent": 42, "daylight_through_a_10_nm_film_percent": 49, "width_of_hyperbolic_range_eV": 0.0, "absorption_of_a_small_sphere_in_water_um2_per_um3": {"400 to 700 nm": 25, "700 to 1350 nm": 9.2}, "mean_interband_ε2_from_800_to_2500_nm": 20}, "ground_state": {"method": "r²SCAN", "program": "dft", "energy_above_hull_meV_per_atom": 6, "magnetic_order": "none"}, "notes_on_the_results": {"notes": ["The free electrons' plasma energy is 4.20 eV (4.2 along a, 4.8 along b and 3.5 along c). The plasmon is given for light polarised along b, where the crystal conducts best. That polarisation's ε₁ first rises through zero at 2.28 eV, but with an ε₂ of 7.1 that is too damped to count as a plasmon. The lowest zero that is sharp, or has little loss, is the plasmon at 11.43 eV.", "Up to 8 eV, the mean ε₂ of the transitions between bands has local peaks of 9.6 at 3.4 eV and 9.6 at 6.4 eV. For light polarised along b, the ε₂ of the transitions between bands is already over 1 at 0.3 eV, the lowest energy that is looked at, so no onset is given. A clear window, in which it stays under 1 just above the plasmon, is looked for only where the plasmon lies under 5 eV.", "At 633 nm, depending on the polarisation, it reflects 50% along a, 46% along b and 49% along c, a contrast of 4 points.", "Between 0.5 and 5 eV, a small sphere of it in water absorbs with its most prominent peak at 3.96 eV, where its cross-section for each volume is 47 μm² per μm³ and ε is 0.24 + 6.5i for the polarisation that absorbs most. The sphere's plasmon needs ε₁ near −3.5 and a small ε₂.", "From 3.75 eV to 3.97 eV, ε₁ is negative for one polarisation and positive for another, and that is the widest of several such stretches. But to count as hyperbolic it has to be larger in size than ε₂ in both, and no such range is 0.05 eV wide. Within that stretch it comes nearest at 3.88 eV, where ε is 0.05 + 7.1i along a, 0.50 + 7.3i along b and −0.33 + 7.9i along c."]}, "run_times": {"this_property": ["r²SCAN single point with independent-particle optics (12 atoms, 243 k-points, 194 bands, k·p interpolation between the k-points): 4.0 min on 4 vCPUs (Intel Xeon)."]}}